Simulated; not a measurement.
{"formula": "VFeIrPt", "space_group": "Pmmm", "property": "plasma frequency and Fermi velocity", "method": {"name": "r²SCAN", "program": "The DFT code and BoltzTraP2 26.3.1", "known_error": "In our tests on 28 metals, its plasma frequencies missed the measured ones by 13% in the median and were mostly too high, most of all in the magnets Fe and FeSn, at 1.7 and 2.6 times the measured."}, "notes": ["BoltzTraP2 interpolated the bands from 588 irreducible k-points. The sums over the Fermi surface are at 300 K, without spin–orbit coupling. The plasma frequency is Drude's, unscreened. All electrons are taken to have one mean free path λ, which isn't calculated. Correlations that make electrons heavier are left out.", "These are the figures of the magnetic order that is given, and can change much with that order.", "The remaining notes are on the crystal's structure and ground state.", "r²SCAN puts the magnetic metals Cr, Fe and Co too low in energy beside many of their compounds, so one that has been made can seem unstable, most of all where that element is among its competing phases.", "r²SCAN can give a metal moments that are too large, or that the real one lacks, and can choose the wrong order."], "structure": {"cell": {"a": 3.693, "b": 3.824, "c": 3.896}, "sites": [["V", "1a", 0, 0, 0], ["Fe", "1g", 0, 0.5, 0.5], ["Ir", "1f", 0.5, 0.5, 0], ["Pt", "1d", 0.5, 0, 0.5]], "relaxed_in": "r²SCAN", "starting_structure": "a calculated one from the Alexandria database"}, "values": {"plasma_frequency_eV": 4.45, "rms_fermi_velocity_1e5_m_per_s": 4.62, "resistivity_times_mean_free_path_1e-16_ohm_m2": 12.8, "lowest_plasma_frequency_eV": 3.93, "highest_plasma_frequency_eV": 4.76, "resistivity_times_mean_free_path_along_best_axis_1e-16_ohm_m2": 11.1, "resistivity_times_mean_free_path_along_worst_axis_1e-16_ohm_m2": 16.2, "spin_polarisation_of_current_percent": -37}, "ground_state": {"method": "r²SCAN", "program": "dft", "energy_above_hull_meV_per_atom": 11, "magnetic_order": "ferrimagnetic"}, "notes_on_the_results": {"notes": ["The plasma frequency is 4.76 eV along c, 4.62 along b and 3.93 along a, with a root mean square of 4.45.", "The resistivity times λ is 11.1 × 10⁻¹⁶ Ω m² along c, 12.1 along b and 16.2 along a, with a harmonic mean of 12.8.", "The mean plasma frequency is 2.50 eV for the majority spin and 3.68 eV for the minority spin, which add in squares. In these sums the two spins have 0.06 and 0.43 states per eV and atom, with root-mean-square velocities of 7.44 and 4.08 × 10⁵ m/s. With one relaxation time, the current's spin polarisation is 37%, in favour of the minority spin."]}, "run_times": {"this_property": ["r²SCAN single point with band energies, 3 runs (4 atoms, 3,744 k-points, spin-polarised): from 14 s (bands at 225 k-points) to 16 s (bands at 320 k-points) on 16 vCPUs (AMD EPYC), summing to 46 s.", "BoltzTraP2, band interpolation and Boltzmann transport, 2 runs (4 atoms): 16 s (13 bands, 225 irreducible k-points) and 17 s (14 bands, 588 irreducible k-points) on 4 vCPUs (AMD EPYC).", "Together these used 14 vCPU-minutes."]}}